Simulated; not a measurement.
{"formula": "C8H10Br3NO8Pb", "space_group": "P-1", "property": "spin–orbit splittings at the band edges", "method": {"name": "r²SCAN with spin–orbit coupling", "program": "dft", "known_error": "In our tests on 11 semiconductors with no atom heavier than tellurium, r²SCAN's split-off energies were typically 5% under the measured ones (in Carrier and Wei, arXiv:cond-mat/0403409), while its gaps are usually too narrow, and its spin splittings have had only one test against measurement (Sakano et al., arXiv:1205.3005)."}, "notes": ["The bands, and so the gap, were made self-consistent with spin–orbit coupling, with no atom moved.", "The crystal has an inversion, which with time reversal keeps every level twofold, so no band's spins are split.", "Coordinates of k are in the reciprocal axes of the conventional cell.", "The remaining notes are on the crystal's structure and ground state.", "The gap in r²SCAN+rVV10 is typically 20 to 30% too narrow, by our tests."], "structure": {"cell": {"a": 7.385, "b": 9.079, "c": 12.404, "alpha": 70.18, "beta": 73.21, "gamma": 67.13}, "sites": [["N", "2i", 0.2359, 0.0132, 0.0869], ["H", "2i", 0.0504, 0.3275, 0.2369], ["H", "2i", 0.1511, 0.6888, 0.7695], ["H", "2i", 0.166, 0.7051, 0.5962], ["H", "2i", 0.1475, -0.0072, 0.3282], ["H", "2i", 0.1362, 0.1061, 0.1219], ["H", "2i", 0.2655, 0.7907, 0.4725], ["H", "2i", 0.2764, 0.9004, 0.1431], ["H", "2i", 0.3114, 0.0559, 0.3276], ["H", "2i", 0.3056, 0.3856, 0.6746], ["H", "2i", 0.4839, 0.7563, 0.3098], ["Pb", "2i", 0.355, 0.4549, 0.4096], ["C", "2i", 0.0041, 0.6828, 0.2862], ["C", "2i", 0.1247, 0.1681, 0.7889], ["C", "2i", 0.1275, 0.1618, 0.9014], ["C", "2i", 0.237, 0.02, 0.976], ["C", "2i", 0.2402, 0.0315, 0.7455], ["C", "2i", 0.3536, 0.8855, 0.9265], ["C", "2i", 0.3567, 0.8893, 0.8134], ["C", "2i", 0.4884, 0.7485, 0.7597], ["O", "2i", 0.03, 0.745, 0.7354], ["O", "2i", 0.0638, 0.4317, 0.652], ["O", "2i", 0.1745, 0.6885, 0.2821], ["O", "2i", 0.27, 0.6828, 0.5279], ["O", "2i", 0.2806, 0.9525, 0.3458], ["O", "2i", 0.3401, 0.2484, 0.2941], ["O", "2i", 0.4177, 0.64, 0.7642], ["O", "2i", 0.4443, 0.3613, 0.6823], ["Br", "2i", 0.026, 0.6471, 0.0434], ["Br", "2i", 0.2426, 0.0445, 0.5884], ["Br", "2i", 0.489, 0.3066, 0.9803]], "relaxed_in": "r²SCAN+rVV10", "starting_structure": "a measured one from the Crystallography Open Database"}, "values": {"r²SCAN_gap_without_the_coupling_eV": 3.04, "r²SCAN_gap_with_the_coupling_eV": 3.0, "valence_top_at": "zone-boundary point k = (0.5, 0.5, 0.5)", "conduction_bottom_at": "near k = (0.46, 0.42, 0.67)", "valence_spin_splitting_meV": 0, "valence_spin_splitting_coefficient_α_eV_Å": 0, "conduction_spin_splitting_meV": 0, "conduction_spin_splitting_coefficient_α_eV_Å": 0}, "ground_state": {"method": "r²SCAN+rVV10", "program": "dft", "energy_above_hull_meV_per_atom": 199, "magnetic_order": "none"}, "notes_on_the_results": {"notes": ["Without the coupling, neither edge is a threefold level that lies clear of the other bands, so no split-off energy is given.", "The remaining notes are on the crystal's structure and ground state.", "Its volume ends 6% smaller than in the measured structure from which it began. The calculation leaves out thermal and zero-point expansion."]}, "run_times": {"this_property": ["r²SCAN single point, 2 runs (62 atoms): 11 s (18 k-points) and 29 s (60 k-points) on 16 vCPUs (AMD EPYC).", "r²SCAN single point with band energies, 2 runs (62 atoms, 18 k-points): 24 s (bands at 46 k-points) and 46 s (bands at 96 k-points) on 16 vCPUs (AMD EPYC).", "r²SCAN+SOC single point with band energies (62 atoms, 18 k-points, with a search for the band edges over many further k-points): 45 s on 16 vCPUs (AMD EPYC).", "Together these used 41 vCPU-minutes."]}}